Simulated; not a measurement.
{"formula": "NO3Br", "space_group": "P2_12_12_1", "property": "infrared spectrum", "method": {"name": "r²SCAN+rVV10, from the harmonic vibrations at Γ and the Born charges, with the response to a field in r²SCAN", "program": "dft", "known_error": "In our tests of r²SCAN on 200 measured infrared and Raman lines of 41 crystals, half of the frequencies were within 1.6% and nine in ten within 7%, soft ones worst, but no intensity was compared with a measurement."}, "notes": ["By symmetry, the optical modes are 15A, seen in Raman spectra alone; and 14B1 + 14B2 + 14B3, seen in both Raman and infrared spectra.", "Only a few kinds of bond are examined in naming a mode's motion, so it may also stretch others.", "The lines are at their harmonic, transverse frequencies. Stability away from Γ wasn't calculated. Intensities are areas, averaged over directions and for a mole of the formula as it's written. A relative one has the largest as 100, and is null where symmetry forbids the line. Brackets give the direction of the field that is absorbed. Only the main shares of the kinetic energy are given.", "The remaining notes are on the crystal's structure and ground state.", "The gap in r²SCAN+rVV10 is typically 20 to 30% too narrow, by our tests."], "values": {"infrared_active_lines": 42, "strongest_line_cm-1": 1183, "its_intensity_km_per_mol": 1982, "total_intensity_km_per_mol": 4433, "highest_polar_longitudinal_frequency_cm-1": 1607, "lines": [{"frequency_cm-1": 29, "symmetry": "A", "relative_intensity": null, "raman_active": true, "kinetic_energy": "Br 60%, O 32%"}, {"frequency_cm-1": 42, "symmetry": "A", "relative_intensity": null, "raman_active": true, "kinetic_energy": "Br 81%, O 17%"}, {"frequency_cm-1": 53, "symmetry": "B1 (∥ c)", "relative_intensity": 0, "raman_active": true, "kinetic_energy": "Br 67%, O 28%"}, {"frequency_cm-1": 64, "symmetry": "A", "relative_intensity": null, "raman_active": true, "kinetic_energy": "Br 53%, O 39%"}, {"frequency_cm-1": 65, "symmetry": "B1 (∥ c)", "relative_intensity": 0, "raman_active": true, "kinetic_energy": "O 60%, Br 24%, N 16%", "motion": "shifts NO₃ groups"}, {"frequency_cm-1": 67, "symmetry": "B2 (∥ b)", "relative_intensity": 0, "raman_active": true, "kinetic_energy": "Br 67%, O 26%"}, {"frequency_cm-1": 82, "symmetry": "A", "relative_intensity": null, "raman_active": true, "kinetic_energy": "O 52%, Br 35%"}, {"frequency_cm-1": 89, "symmetry": "B3 (∥ a)", "relative_intensity": 0, "raman_active": true, "kinetic_energy": "Br 64%, O 28%"}, {"frequency_cm-1": 90, "symmetry": "B1 (∥ c)", "relative_intensity": 0, "raman_active": true, "kinetic_energy": "Br 77%, O 22%"}, {"frequency_cm-1": 110, "symmetry": "A", "relative_intensity": null, "raman_active": true, "kinetic_energy": "O 81%", "motion": "shifts NO₃ groups"}, {"frequency_cm-1": 115, "symmetry": "B2 (∥ b)", "relative_intensity": 0, "raman_active": true, "kinetic_energy": "O 84%", "motion": "turns NO₃ groups"}, {"frequency_cm-1": 120, "symmetry": "B1 (∥ c)", "relative_intensity": 17, "raman_active": true, "kinetic_energy": "O 73%, N 16%", "motion": "shifts NO₃ groups"}, {"frequency_cm-1": 120, "symmetry": "B3 (∥ a)", "relative_intensity": 0, "raman_active": true, "kinetic_energy": "O 86%", "motion": "turns NO₃ groups"}, {"frequency_cm-1": 132, "symmetry": "A", "relative_intensity": null, "raman_active": true, "kinetic_energy": "O 95%", "motion": "turns NO₃ groups"}, {"frequency_cm-1": 136, "symmetry": "B1 (∥ c)", "relative_intensity": 0, "raman_active": true, "kinetic_energy": "O 99%", "motion": "turns NO₃ groups"}, {"frequency_cm-1": 139, "symmetry": "B3 (∥ a)", "relative_intensity": 0, "raman_active": true, "kinetic_energy": "O 98%", "motion": "turns NO₃ groups"}, {"frequency_cm-1": 148, "symmetry": "B2 (∥ b)", "relative_intensity": 0, "raman_active": true, "kinetic_energy": "O 65%, Br 32%", "motion": "turns NO₃ groups"}, {"frequency_cm-1": 161, "symmetry": "B3 (∥ a)", "relative_intensity": 0, "raman_active": true, "kinetic_energy": "Br 55%, O 37%"}, {"frequency_cm-1": 161, "symmetry": "B2 (∥ b)", "relative_intensity": 0, "raman_active": true, "kinetic_energy": "O 59%, Br 37%"}, {"frequency_cm-1": 187, "symmetry": "B2 (∥ b)", "relative_intensity": 0, "raman_active": true, "kinetic_energy": "O 52%, Br 35%"}, {"frequency_cm-1": 199, "symmetry": "B3 (∥ a)", "relative_intensity": 0, "raman_active": true, "kinetic_energy": "O 55%, Br 35%"}, {"frequency_cm-1": 205, "symmetry": "B3 (∥ a)", "relative_intensity": 0, "raman_active": true, "kinetic_energy": "O 51%, Br 35%"}, {"frequency_cm-1": 207, "symmetry": "B2 (∥ b)", "relative_intensity": 0, "raman_active": true, "kinetic_energy": "O 59%, Br 29%"}, {"frequency_cm-1": 207, "symmetry": "A", "relative_intensity": null, "raman_active": true, "kinetic_energy": "O 57%, Br 33%", "motion": "shifts NO₃ groups"}, {"frequency_cm-1": 208, "symmetry": "B1 (∥ c)", "relative_intensity": 25, "raman_active": true, "kinetic_energy": "O 57%, Br 33%", "motion": "shifts NO₃ groups"}, {"frequency_cm-1": 225, "symmetry": "B2 (∥ b)", "relative_intensity": 0, "raman_active": true, "kinetic_energy": "O 62%, Br 27%"}, {"frequency_cm-1": 233, "symmetry": "B3 (∥ a)", "relative_intensity": 0, "raman_active": true, "kinetic_energy": "O 55%, Br 36%"}, {"frequency_cm-1": 236, "symmetry": "A", "relative_intensity": null, "raman_active": true, "kinetic_energy": "O 81%, Br 18%", "motion": "turns NO₃ groups"}, {"frequency_cm-1": 239, "symmetry": "B1 (∥ c)", "relative_intensity": 0, "raman_active": true, "kinetic_energy": "O 83%, Br 16%", "motion": "turns NO₃ groups"}, {"frequency_cm-1": 315, "symmetry": "B1 (∥ c)", "relative_intensity": 13, "raman_active": true, "kinetic_energy": "O 84%", "motion": "turns NO₃ groups"}, {"frequency_cm-1": 317, "symmetry": "A", "relative_intensity": null, "raman_active": true, "kinetic_energy": "O 84%", "motion": "turns NO₃ groups"}, {"frequency_cm-1": 406, "symmetry": "B2 (∥ b)", "relative_intensity": 0, "raman_active": true, "kinetic_energy": "O 87%", "motion": "turns NO₃ groups"}, {"frequency_cm-1": 407, "symmetry": "B3 (∥ a)", "relative_intensity": 0, "raman_active": true, "kinetic_energy": "O 86%", "motion": "turns NO₃ groups"}, {"frequency_cm-1": 691, "symmetry": "B2 (∥ b)", "relative_intensity": 0, "raman_active": true, "kinetic_energy": "O 98%", "motion": "bends NO₃ groups"}, {"frequency_cm-1": 692, "symmetry": "B3 (∥ a)", "relative_intensity": 0, "raman_active": true, "kinetic_energy": "O 98%", "motion": "bends NO₃ groups"}, {"frequency_cm-1": 707, "symmetry": "B1 (∥ c)", "relative_intensity": 3, "raman_active": true, "kinetic_energy": "O 99%", "motion": "bends NO₃ groups"}, {"frequency_cm-1": 708, "symmetry": "A", "relative_intensity": null, "raman_active": true, "kinetic_energy": "O 99%", "motion": "bends NO₃ groups"}, {"frequency_cm-1": 741, "symmetry": "B2 (∥ b)", "relative_intensity": 0, "raman_active": true, "kinetic_energy": "N 75%, O 25%", "motion": "bends NO₃ groups"}, {"frequency_cm-1": 742, "symmetry": "B3 (∥ a)", "relative_intensity": 0, "raman_active": true, "kinetic_energy": "N 77%, O 23%", "motion": "bends NO₃ groups"}, {"frequency_cm-1": 742, "symmetry": "B1 (∥ c)", "relative_intensity": 0, "raman_active": true, "kinetic_energy": "N 76%, O 24%", "motion": "bends NO₃ groups"}, {"frequency_cm-1": 743, "symmetry": "A", "relative_intensity": null, "raman_active": true, "kinetic_energy": "N 77%, O 23%", "motion": "bends NO₃ groups"}, {"frequency_cm-1": 764, "symmetry": "A", "relative_intensity": null, "raman_active": true, "kinetic_energy": "O 93%", "motion": "bends NO₃ groups"}, {"frequency_cm-1": 764, "symmetry": "B1 (∥ c)", "relative_intensity": 0, "raman_active": true, "kinetic_energy": "O 92%", "motion": "bends NO₃ groups"}, {"frequency_cm-1": 772, "symmetry": "B2 (∥ b)", "relative_intensity": 0, "raman_active": true, "kinetic_energy": "O 94%", "motion": "bends NO₃ groups"}, {"frequency_cm-1": 773, "symmetry": "B3 (∥ a)", "relative_intensity": 0, "raman_active": true, "kinetic_energy": "O 95%", "motion": "bends NO₃ groups"}, {"frequency_cm-1": 927, "symmetry": "A", "relative_intensity": null, "raman_active": true, "kinetic_energy": "O 58%, N 41%", "motion": "stretches N–O"}, {"frequency_cm-1": 931, "symmetry": "B1 (∥ c)", "relative_intensity": 36, "raman_active": true, "kinetic_energy": "O 60%, N 39%", "motion": "stretches N–O"}, {"frequency_cm-1": 953, "symmetry": "B2 (∥ b)", "relative_intensity": 0, "raman_active": true, "kinetic_energy": "O 77%, N 23%", "motion": "stretches N–O"}, {"frequency_cm-1": 954, "symmetry": "B3 (∥ a)", "relative_intensity": 0, "raman_active": true, "kinetic_energy": "O 75%, N 25%", "motion": "stretches N–O"}, {"frequency_cm-1": 1174, "symmetry": "A", "relative_intensity": null, "raman_active": true, "kinetic_energy": "O 52%, N 47%", "motion": "stretches N–O"}, {"frequency_cm-1": 1183, "symmetry": "B1 (∥ c)", "relative_intensity": 100, "raman_active": true, "kinetic_energy": "O 50%, N 49%", "motion": "stretches N–O antisymmetrically"}, {"frequency_cm-1": 1241, "symmetry": "B3 (∥ a)", "relative_intensity": 0, "raman_active": true, "kinetic_energy": "N 56%, O 44%", "motion": "stretches N–O antisymmetrically"}, {"frequency_cm-1": 1297, "symmetry": "B2 (∥ b)", "relative_intensity": 0, "raman_active": true, "kinetic_energy": "N 57%, O 43%", "motion": "stretches N–O antisymmetrically"}, {"frequency_cm-1": 1572, "symmetry": "B2 (∥ b)", "relative_intensity": 8, "raman_active": true, "kinetic_energy": "N 65%, O 35%", "motion": "stretches N–O antisymmetrically"}, {"frequency_cm-1": 1586, "symmetry": "B1 (∥ c)", "relative_intensity": 6, "raman_active": true, "kinetic_energy": "N 65%, O 35%", "motion": "stretches N–O antisymmetrically"}, {"frequency_cm-1": 1590, "symmetry": "B3 (∥ a)", "relative_intensity": 10, "raman_active": true, "kinetic_energy": "N 64%, O 36%", "motion": "stretches N–O antisymmetrically"}, {"frequency_cm-1": 1601, "symmetry": "A", "relative_intensity": null, "raman_active": true, "kinetic_energy": "N 65%, O 35%", "motion": "stretches N–O antisymmetrically"}]}, "structure": {"cell": {"a": 4.078, "b": 6.507, "c": 11.492}, "sites": [["N", "4a", 0.1722, 0.0131, 0.4719], ["Br", "4a", 0.2394, 0.0202, 0.2308], ["O", "4a", 0.0287, 0.0745, 0.5618], ["O", "4a", 0.0319, 0.0945, 0.3768], ["O", "4a", 0.0988, 0.1008, 0.9669]], "relaxed_in": "r²SCAN+rVV10", "starting_structure": "a calculated one from the Materials Project"}, "ground_state": {"method": "r²SCAN+rVV10", "program": "dft", "energy_above_hull_meV_per_atom": 39, "magnetic_order": "none"}, "notes_on_the_results": {"notes": ["The Born charges, as means over directions and each element's atoms, are 2.49 for N, 1.44 for Br and −1.31 for O. A line's dipole needn't follow from the mean Born charges, since their principal values run from 0.43 to 5.13 for N, from 0.14 to 3.93 for Br and from −4.36 to −0.17 for O."]}, "run_times": {"this_property": ["r²SCAN+rVV10 finite-difference Γ-point phonons with their ground state (20 atoms, 60 k-points): 2.6 min on 16 vCPUs (Intel Xeon).", "r²SCAN DFPT permittivity and Born charges with their ground state (20 atoms, 60 k-points, further k-points of its own for the field's response): 63 s on 16 vCPUs (AMD EPYC).", "Together these used 59 vCPU-minutes."]}}